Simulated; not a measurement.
{"formula": "KYNb6F18", "space_group": "R3", "property": "relaxed structure and formation energy", "method": {"name": "r²SCAN", "program": "dft", "known_error": "On oxides and halides in our tests, it missed measured formation enthalpies by 0.07 eV per atom and volumes by 1% on average. Its competing phases and elements may have used any of our builds. Put on one zero, their energies agreed within 0.13 meV per atom in nine of ten, but about one magnetic run in fifty ended in another state."}, "notes": ["The hull is built from a list of measured and predicted phases of these elements, in the same method. Most of those were relaxed by a learned potential and then loosely by DFT, which in a few left the potential's cell as it was.", "In our tests the cohesive energies of 22 transition metals missed by 0.4 eV per atom on average, and a compound carries its elements' errors in proportion.", "A label such as Nb1 counts that element's sites, in the structure's order.", "The formation energy is relative to bcc K, hcp Y (ferromagnetic in r²SCAN, unlike the real metal; the moments lower that metal by about 40 meV per Y atom), bcc Nb and F₂ molecules.", "Our list of phases has no other structure of this formula, so none was compared.", "The gap of a halide in r²SCAN is typically 25 to 35% too narrow, by our tests."], "values": {"formation_energy_eV_per_atom": -3.213, "energy_above_hull_meV_per_atom": 1, "cohesive_energy_eV_per_atom": 5.5, "band_gap_eV": 1.65, "gap_is_direct": true, "least_direct_gap_eV": 1.65, "density_g_per_cm3": 4.22, "volume_Å3_per_atom": 15.54, "magnetic_order": "none", "dimensions_of_bonding": 3, "is_polar": true, "nearest_neighbours_Å": {"Nb–F": 2.08, "Y–F": 2.17, "K–F": 2.91}, "neighbours": {"K": "12 F at 2.91 to 3.04 Å [KF₁₂ anticuboctahedron]", "Y": "6 F (3 at 2.17 and 3 at 2.20 Å) [YF₆ octahedron]", "Nb1 and Nb2": "5 F at 2.08 to 2.15 Å and 4 Nb at 2.74 to 2.75 Å [NbF₅ square pyramid]", "F1": "1 Nb at 2.13 Å and 1 Y at 2.17 Å", "F2": "2 Nb at 2.08 Å (82° apart)", "F3, F5 and F6": "2 Nb at 2.08 to 2.10 Å (82° apart) and 1 K at 2.91 to 2.96 Å", "F4": "1 Nb at 2.15 Å, 1 Y at 2.20 Å and 1 K at 3.04 Å"}, "shortest_distances_of_other_pairs_Å": {"K–Nb": 3.81}, "lowest_mixture_of_other_formulas": [{"formula": "Nb2F5", "space_group": "Im-3m", "share_of_atoms": 0.565, "formation_energy_eV_per_atom": -3.022, "structure_is_from": "the Materials Project"}, {"formula": "K2Nb3F9", "space_group": "C2/m", "share_of_atoms": 0.269, "formation_energy_eV_per_atom": -3.029, "structure_is_from": "Alexandria"}, {"formula": "YF3", "space_group": "Pnma", "share_of_atoms": 0.154, "formation_energy_eV_per_atom": -4.486, "structure_is_from": "the Materials Project"}, {"formula": "Nb", "share_of_atoms": 0.011}], "energy_above_that_mixture_meV_per_atom": 1}, "structure": {"cell": {"a": 7.936, "c": 22.225}, "sites": [["K", "3a", 0, 0, -0.0089], ["Y", "3a", 0, 0, 0.2683], ["Nb", "9b", 0.0481, 0.2198, 0.8178], ["Nb", "9b", 0.1634, 0.7164, 0.3837], ["F", "9b", 0.0131, 0.2241, 0.2096], ["F", "9b", 0.0406, 0.2507, 0.4323], ["F", "9b", 0.0566, 0.2508, 0.6621], ["F", "9b", 0.1216, 0.6927, 0.992], ["F", "9b", 0.1444, 0.7231, 0.7635], ["F", "9b", 0.161, 0.7156, 0.5456]], "relaxed_in": "r²SCAN", "before_relaxation": {"source": "a guess, made by putting other elements into another crystal's structure, and relaxing or resizing it with learned potentials", "space_group": "R3", "cell": {"a": 7.991, "c": 22.255}, "sites": [["K", "3a", 0, 0, 0], ["Y", "3a", 0, 0, 0.2676], ["Nb", "9b", 0.0525, 0.2221, 0.8181], ["Nb", "9b", 0.167, 0.7237, 0.3825], ["F", "9b", 0.0164, 0.2274, 0.2099], ["F", "9b", 0.0399, 0.2535, 0.4327], ["F", "9b", 0.0649, 0.25, 0.6615], ["F", "9b", 0.1255, 0.6953, 0.992], ["F", "9b", 0.1318, 0.7163, 0.7635], ["F", "9b", 0.1638, 0.7192, 0.5446]]}}, "notes_on_the_results": {"notes": ["DFT reaches this structure both by itself and after a learned potential has taken the relaxation's first steps. No distortion of lower symmetry was looked for, except any that an order of spins or orbitals brings, so the crystal may be unstable against one.", "Through its 6 F, Y shares corners with 6 Nb. Through its 5 F, each Nb shares corners with 1 Y and 4 Nb (Nb–F–Nb 82°). That count leaves out K.", "No moments survive from a start with parallel spins.", "The band gap is direct, at the zone-boundary point k = (0, 0.5, 1). The valence bands are as high at the zone-boundary point k = (0, 0, 1.5), to within 0.01 eV. Here k is in the reciprocal axes of the conventional cell."]}, "run_times": {"relaxation_and_ground_state": ["The learned potential PET-MAD, first guess at the structure, which DFT may not use (26 atoms): 11 s on 4 vCPUs (AMD EPYC).", "r²SCAN single point, 2 runs (26 atoms, 25 k-points, spin-polarised): 30 to 52 s each on 4 vCPUs (Intel Xeon).", "r²SCAN single point (26 atoms, 100 k-points): 16 s on 16 vCPUs (Intel Xeon).", "r²SCAN relaxation, 2 runs (26 atoms): 5 s (16 k-points, 5 steps) and 16 s (25 k-points, 7 steps) on 16 vCPUs.", "r²SCAN single point with band energies, 2 runs (26 atoms, 25 k-points): 18 s (bands at 53 k-points) and 34 s (bands at 73 k-points) on 16 vCPUs (Intel Xeon).", "Together these used 30 vCPU-minutes."]}}